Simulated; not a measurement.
{"material": "amorphous SiO₂/largely crystalline HfO₂ with an oxide layer of 75% Ba and 25% Pb", "family": "dipole layers between amorphous silica and largely crystalline hafnia", "design": {"dopant": "Pb", "codopant": "Ba", "share": 75}, "added_cations_1e14_per_cm2": {"Ba": 5.44, "Pb": 1.81}, "method": "Learned potentials made this structure. NEP89 quenched the two films, and PET-MAD relaxed them, and then, with every mass set to 25 u, melted the middle of the stack at 5000 K, held it at 3200 K for 4.5 ps, cooled it to 1400 K in 9 ps and then to 100 K, and relaxed it. r²SCAN at 500 eV (PAW, Γ point, dipole correction) then relaxed it for up to 12 steps, towards 0.12 eV/Å. Atoms tagged 0 stayed where the potentials put them, and those tagged 2 moved as one body. The undoped stacks' and crystalline oxides' values were calculated beforehand in the DFT code, with the same PAW files. A threshold shift is the vacuum step of a blank, which is the same stack with a layer of HfO₂, less this stack's.", "check_against_measurements": "This method missed its check: for six elements, differences between mean shifts were 0.32 V off, where 0.25 was allowed and predicting no change gives 0.44. That supports a large change's direction, and not its size. The other quantities are unchecked. No measured shift was compared for Ba. No measured shift was compared for Pb.", "limits": "There is no silicon channel, gate metal or fixed charge, and the layer was put at the interface by hand. The potentials have no explicit long-range electrostatics. PET-MAD's energies favour large dipoles more than r²SCAN's do, so it probably exaggerates differences between layers. The slab's free faces can set its gap. The melt's height is fixed by an assumed volume for each oxide, which the added thickness mostly repeats.", "note": "This is one small glass. Its step scatters from glass to glass by 0.6 to 1.2 V, depending on the layer, so only the mean of many is a prediction. A state's shares are as the DFT code divides it among the atoms, and another division would give other shares.", "zero_of_the_shifts": "The blank only adds HfO₂ to HfO₂, which should shift nothing, yet its vacuum step lies 0.26 ± 0.05 V from that of the stack with no layer, for an unknown cause. So the zero of these shifts is unsure by about that much, and those from the blank were mostly more negative than the measured ones.", "threshold_shift_of_all_cells_V": {"mean": -1.368, "standard_error": 0.085, "cells": 128, "mean_from_the_stack_with_no_layer": -1.103}, "r2SCAN": {"vacuum_step_hafnia_less_silica_eV": 0.855, "slab_gap_eV": 2.176, "highest_filled_state_shares": {"Si": 0.0, "O": 0.95, "Hf": 0.05, "Ba": 0.0, "Pb": 0.0}, "lowest_empty_state_shares": {"Si": 0.02, "O": 0.36, "Hf": 0.02, "Ba": 0.07, "Pb": 0.52}, "threshold_shift_V": -2.015, "largest_force_left_eV_per_angstrom": 0.106, "dopants": {"Ba": {"effective_coordination_number": 5.34, "oxygen_bond_angstrom": 2.688, "share_of_its_oxygens_on_Si": 0.44, "share_of_its_oxygens_on_Hf": 0.6}, "Pb": {"effective_coordination_number": 2.75, "oxygen_bond_angstrom": 2.264, "share_of_its_oxygens_on_Si": 0.67, "share_of_its_oxygens_on_Hf": 0.83}}, "Si_O_Si_bridges": 44, "oxygens_on_one_Si": 9, "O_O_bonds": 0}, "structure_from_the_learned_potentials": {"cell_angstrom": [10.5, 10.5, 30.0], "elements": "Si Si O O Si O Si O Si Si O O O O O O Si O O Si O O Si O O O O O Si O O O O Si O O Si Si O O Si O Si Si O O Si Si O O O O O O Si O O O O O O O Si O O Si O Si Si O O Si O O O O O O Hf O Hf O O O Hf O O O O O O O Hf O O Hf O O O Hf O Hf Hf Hf Hf O Hf O Hf Hf O Hf O O O O O Hf O O Hf Hf O O Hf Hf O O O O O O O O O Hf Hf O O O Hf O Hf Hf O Ba O Ba Ba O Ba Pb O O O O Pb O Ba Ba", "tags": "0101000011100001110111100100111111100110000111000101011000111001111011102221111221112111112212221111212212212112212121122121211112111222112111121111111111111111", "positions_angstrom": [[4.026, 0.804, 6.161], [8.275, 4.646, 13.465], [7.85, 9.579, 5.315], [8.03, 6.466, 9.865], [6.425, 9.243, 6.073], [7.815, 1.216, 8.529], [9.622, 6.257, 5.99], [5.628, 2.714, 8.808], [3.638, 7.022, 12.382], [1.862, 3.318, 10.317], [10.307, 6.139, 11.273], [0.784, 2.546, 5.47], [5.471, 4.987, 5.521], [0.204, 5.222, 5.29], [9.85, 6.064, 7.609], [4.44, 8.114, 11.541], [7.209, 2.501, 9.356], [2.018, 9.946, 9.606], [6.724, 6.075, 7.582], [7.11, 5.427, 9.017], [0.584, 4.192, 9.77], [3.407, 3.849, 10.129], [0.948, 3.911, 13.36], [9.876, 7.841, 5.643], [8.093, 5.905, 5.481], [1.363, 2.961, 14.613], [2.8, 4.302, 5.409], [1.184, 4.244, 7.483], [8.777, 6.685, 11.285], [7.378, 2.16, 10.909], [1.299, 6.526, 9.119], [1.991, 1.902, 9.489], [7.913, 5.412, 14.835], [4.664, 4.021, 9.118], [5.671, 5.136, 9.744], [3.598, 0.368, 7.694], [8.024, 10.09, 8.438], [1.243, 6.723, 10.726], [2.554, 6.156, 11.435], [4.524, 2.376, 6.005], [1.084, 0.961, 5.773], [5.212, 10.276, 5.688], [9.383, 9.387, 5.885], [8.72, 9.749, 11.328], [7.247, 3.523, 12.986], [1.58, 3.279, 11.947], [1.238, 4.073, 5.871], [2.177, 0.593, 8.483], [4.113, 4.438, 7.662], [5.636, 1.578, 12.812], [6.049, 7.687, 5.674], [4.598, 6.132, 13.274], [2.629, 0.649, 5.292], [8.064, 9.461, 9.88], [7.215, 1.807, 12.639], [6.734, 9.429, 7.675], [9.28, 9.691, 7.49], [1.032, 0.646, 7.361], [7.874, 3.961, 8.934], [2.534, 7.849, 13.386], [1.01, 8.241, 11.128], [10.432, 10.447, 5.192], [4.257, 4.004, 6.104], [2.153, 10.279, 12.262], [8.002, 5.884, 12.415], [1.222, 9.797, 11.025], [10.212, 10.422, 11.128], [0.467, 5.274, 8.503], [2.71, 9.453, 13.671], [8.79, 8.211, 11.883], [4.228, 9.86, 13.839], [6.55, 6.152, 5.988], [5.449, 9.669, 23.996], [7.915, 8.25, 22.654], [2.899, 9.793, 24.11], [1.748, 9.818, 14.924], [6.004, 2.262, 16.403], [9.642, 9.091, 19.444], [1.814, 4.882, 16.14], [10.422, 9.82, 24.153], [9.751, 1.246, 23.8], [7.868, 6.174, 20.673], [0.098, 7.938, 22.008], [5.409, 4.988, 22.044], [9.518, 4.584, 23.667], [0.422, 6.052, 19.304], [4.796, 7.388, 18.906], [3.775, 1.885, 18.278], [8.113, 1.544, 14.059], [8.756, 2.4, 20.845], [3.01, 6.45, 24.037], [7.939, 4.398, 22.483], [2.506, 1.017, 19.563], [0.514, 2.909, 23.946], [8.384, 6.276, 24.128], [6.67, 9.854, 22.427], [8.593, 6.954, 17.952], [8.967, 4.175, 18.641], [3.367, 9.734, 18.628], [10.05, 2.51, 17.728], [5.478, 1.194, 22.191], [3.575, 8.289, 20.175], [4.154, 8.132, 23.548], [1.844, 2.905, 22.421], [4.492, 6.366, 17.206], [2.667, 8.159, 22.134], [1.555, 9.856, 22.503], [7.399, 10.183, 20.546], [4.206, 0.946, 23.801], [9.095, 0.555, 20.121], [10.0, 0.988, 16.267], [9.576, 7.925, 23.705], [0.324, 6.336, 24.009], [0.239, 4.7, 22.034], [2.744, 4.698, 22.193], [2.456, 6.631, 16.805], [5.731, 1.636, 24.808], [2.021, 4.794, 19.537], [1.963, 9.776, 20.538], [8.601, 2.856, 24.509], [6.88, 6.224, 22.61], [7.822, 4.006, 20.269], [7.99, 0.766, 23.079], [1.208, 3.816, 17.748], [4.273, 4.833, 23.702], [5.073, 3.39, 17.857], [7.045, 10.086, 16.049], [8.497, 1.245, 18.324], [5.111, 8.456, 21.662], [3.43, 2.91, 23.871], [0.085, 0.857, 22.006], [6.223, 3.33, 19.449], [1.987, 2.908, 20.367], [5.502, 6.662, 23.984], [2.684, 1.041, 22.279], [1.637, 6.36, 22.439], [7.789, 1.377, 16.033], [0.683, 1.058, 18.806], [5.962, 4.189, 24.488], [3.828, 4.424, 16.181], [8.348, 5.222, 16.858], [6.291, 5.17, 17.243], [9.423, 7.124, 19.772], [6.791, 2.703, 23.569], [9.832, 4.139, 13.251], [6.863, 8.874, 18.27], [3.766, 4.805, 18.693], [6.339, 8.072, 14.022], [4.875, 10.45, 11.113], [8.825, 3.282, 16.313], [4.682, 3.723, 13.858], [0.135, 0.997, 14.193], [7.682, 0.064, 12.206], [10.387, 5.738, 16.044], [2.542, 6.582, 20.386], [1.632, 5.288, 13.919], [0.216, 7.013, 14.262], [5.225, 7.833, 16.197], [4.414, 0.054, 16.322], [0.871, 9.074, 17.478]]}, "structure_after_r2SCAN": {"cell_angstrom": [10.5, 10.5, 30.0], "elements": "Si Si O O Si O Si O Si Si O O O O O O Si O O Si O O Si O O O O O Si O O O O Si O O Si Si O O Si O Si Si O O Si Si O O O O O O Si O O O O O O O Si O O Si O Si Si O O Si O O O O O O Hf O Hf O O O Hf O O O O O O O Hf O O Hf O O O Hf O Hf Hf Hf Hf O Hf O Hf Hf O Hf O O O O O Hf O O Hf Hf O O Hf Hf O O O O O O O O O Hf Hf O O O Hf O Hf Hf O Ba O Ba Ba O Ba Pb O O O O Pb O Ba Ba", "tags": "0101000011100001110111100100111111100110000111000101011000111001111011102221111221112111112212221111212212212112212121122121211112111222112111121111111111111111", "positions_angstrom": [[4.026, 0.804, 6.161], [8.21, 4.53, 13.451], [7.85, 9.579, 5.315], [7.997, 6.454, 9.866], [6.425, 9.243, 6.073], [7.815, 1.216, 8.529], [9.622, 6.257, 5.99], [5.628, 2.714, 8.808], [3.597, 6.85, 12.35], [1.84, 3.291, 10.303], [10.264, 6.079, 11.256], [0.784, 2.546, 5.47], [5.471, 4.987, 5.521], [0.204, 5.222, 5.29], [9.85, 6.064, 7.609], [4.361, 7.909, 11.44], [7.205, 2.5, 9.365], [2.003, 9.931, 9.589], [6.724, 6.075, 7.582], [7.088, 5.416, 9.017], [0.572, 4.179, 9.758], [3.392, 3.809, 10.119], [0.868, 3.735, 13.333], [9.876, 7.841, 5.643], [8.093, 5.905, 5.481], [1.253, 2.731, 14.55], [2.8, 4.302, 5.409], [1.184, 4.244, 7.483], [8.74, 6.614, 11.295], [7.431, 2.183, 10.909], [1.302, 6.509, 9.12], [1.969, 1.898, 9.453], [7.917, 5.312, 14.826], [4.652, 4.006, 9.122], [5.651, 5.128, 9.74], [3.598, 0.368, 7.694], [8.024, 10.09, 8.438], [1.208, 6.652, 10.735], [2.466, 5.995, 11.448], [4.524, 2.376, 6.005], [1.084, 0.961, 5.773], [5.212, 10.276, 5.688], [9.383, 9.387, 5.885], [8.717, 9.67, 11.302], [7.159, 3.407, 13.045], [1.527, 3.156, 11.911], [1.238, 4.073, 5.871], [2.177, 0.593, 8.483], [4.113, 4.438, 7.662], [5.574, 1.471, 12.658], [6.049, 7.687, 5.674], [4.569, 5.95, 13.216], [2.629, 0.649, 5.292], [8.115, 9.375, 9.833], [7.161, 1.707, 12.6], [6.734, 9.429, 7.675], [9.28, 9.691, 7.49], [1.032, 0.646, 7.361], [7.86, 3.958, 8.915], [2.518, 7.697, 13.355], [1.004, 8.176, 11.104], [10.432, 10.447, 5.192], [4.257, 4.004, 6.104], [2.174, 10.169, 12.245], [7.956, 5.763, 12.382], [1.223, 9.729, 11.013], [10.209, 10.346, 11.117], [0.467, 5.274, 8.503], [2.733, 9.298, 13.624], [8.751, 8.141, 11.892], [4.269, 9.657, 13.756], [6.55, 6.152, 5.988], [5.359, 9.247, 23.941], [7.825, 7.828, 22.599], [2.809, 9.371, 24.054], [1.814, 9.689, 14.899], [5.923, 1.873, 16.38], [9.58, 8.706, 19.413], [1.748, 4.53, 16.14], [10.332, 9.399, 24.097], [9.661, 0.824, 23.744], [7.805, 5.768, 20.641], [-0.018, 7.49, 21.927], [5.326, 4.548, 21.977], [9.428, 4.162, 23.612], [0.352, 5.678, 19.288], [4.754, 7.01, 18.862], [3.69, 1.504, 18.25], [8.018, 1.36, 14.012], [8.706, 2.015, 20.771], [2.92, 6.028, 23.982], [7.849, 3.976, 22.428], [2.423, 0.62, 19.543], [0.424, 2.487, 23.891], [8.294, 5.854, 24.072], [6.58, 9.432, 22.371], [8.518, 6.593, 17.962], [8.883, 3.814, 18.608], [3.292, 9.341, 18.579], [9.956, 2.164, 17.723], [5.389, 0.772, 22.136], [3.509, 7.883, 20.127], [4.064, 7.71, 23.493], [1.754, 2.483, 22.365], [4.45, 6.013, 17.166], [2.577, 7.738, 22.078], [1.465, 9.434, 22.448], [7.333, 9.787, 20.494], [4.116, 0.524, 23.745], [9.028, 0.161, 20.07], [9.94, 0.688, 16.218], [9.486, 7.503, 23.649], [0.234, 5.914, 23.953], [0.146, 4.282, 21.976], [2.654, 4.276, 22.138], [2.405, 6.284, 16.78], [5.642, 1.214, 24.753], [1.955, 4.397, 19.51], [1.872, 9.356, 20.473], [8.511, 2.434, 24.453], [6.79, 5.802, 22.555], [7.742, 3.616, 20.238], [7.9, 0.344, 23.024], [1.131, 3.451, 17.72], [4.183, 4.411, 23.647], [4.981, 2.998, 17.826], [7.057, 9.736, 15.935], [8.412, 0.864, 18.259], [5.031, 8.044, 21.611], [3.34, 2.488, 23.816], [-0.006, 0.434, 21.942], [6.169, 2.93, 19.372], [1.909, 2.498, 20.32], [5.412, 6.24, 23.929], [2.594, 0.62, 22.224], [1.547, 5.938, 22.384], [7.718, 1.059, 15.986], [0.601, 0.676, 18.77], [5.872, 3.767, 24.433], [3.743, 4.058, 16.106], [8.266, 4.895, 16.857], [6.216, 4.791, 17.17], [9.372, 6.748, 19.798], [6.701, 2.281, 23.514], [9.764, 4.017, 13.209], [6.822, 8.527, 18.217], [3.682, 4.422, 18.624], [6.342, 7.835, 14.038], [4.892, 10.224, 11.068], [8.762, 2.974, 16.275], [4.523, 3.514, 13.747], [0.091, 0.752, 14.179], [7.63, 0.006, 12.082], [10.344, 5.434, 16.041], [2.505, 6.17, 20.335], [1.594, 5.075, 13.92], [0.183, 6.764, 14.353], [5.177, 7.497, 16.172], [4.347, -0.296, 16.317], [0.84, 8.692, 17.499]]}, "run_times": ["melt and quench of 2 cells with the learned potential PET-MAD, 64 runs (160 atoms): 2,989 to 5,808 s each on 4 vCPUs (AMD EPYC, Intel Xeon).", "r²SCAN relaxation, 128 runs (160 atoms): 133 to 1,210 s each on 16 vCPUs (AMD EPYC, Intel Xeon).", "HSE06 single point, 4 runs (160 atoms): 426 to 1,100 s each on 16 vCPUs (AMD EPYC, Intel Xeon)."]}